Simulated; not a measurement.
{"formula": "K4PdPtAs2", "space_group": "C2/m", "property": "band gap", "method": {"name": "HSE06, without phonons or spin–orbit coupling", "program": "dft", "known_error": "In our tests HSE06 closed several narrow gaps, of up to 0.3 eV, and an optical one of 0.75 eV. A zero can also be false where the real crystal has a lower symmetry."}, "notes": ["The remaining notes are on the crystal's structure and ground state.", "r²SCAN+rVV10 can give a metal moments that are too large, or that the real one lacks, and can choose the wrong order."], "caution": "The crystal's structure or ground state is in some doubt; see the notes after the results.", "values": {"band_gap_eV": 0.0, "sizes_of_the_largest_moments_within_atomic_spheres_μB": {"Pt": 0.23, "As": 0.12}}, "structure": {"cell": {"a": 7.637, "b": 9.806, "c": 5.744, "beta": 90.71}, "sites": [["K", "8j", 0.1524, 0.328, 0.7489], ["Pd", "2a", 0, 0, 0], ["Pt", "2c", 0, 0, 0.5], ["As", "4i", 0.2564, 0, 0.7469]], "relaxed_in": "r²SCAN+rVV10", "starting_structure": "a calculated one from the Open Quantum Materials Database"}, "ground_state": {"method": "r²SCAN+rVV10", "program": "dft", "energy_above_hull_meV_per_atom": 0, "band_gap_eV": 0.0, "band_gap_with_spin_orbit_eV": 0.0, "magnetic_order": "ferromagnetic", "kind_of_order_is_decided_in_this_method": false}, "notes_on_the_results": {"notes": ["Neither spin has a gap at the Fermi level in HSE06.", "The remaining notes are on the crystal's structure and ground state.", "The magnetic order is undecided, since the lowest states are too close to rank with confidence."]}, "run_times": {"this_property": ["HSE06 single point with band energies (8 atoms, 80 k-points, bands at 8 k-points, spin-polarised): 35 s on 16 vCPUs (AMD EPYC)."]}}